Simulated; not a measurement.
{"formula": "Hg6Si2O7", "space_group": "C2/m", "property": "point defect", "of": {"defect": "O vacancy", "site": ["O", "4i", 0.1944, 0, 0.8805]}, "method": {"name": "r²SCAN supercell at one k-point, searched from several starting structures in PBEsol, corrected for its size, and set against HSE06's band edges", "program": "VASP 6.6.1, with our DFT code for the band edges and the permittivity, and pydefect 0.10.1 for the correction", "known_error": "Seven anion vacancies' levels were 0.6 eV from measured ones on average; formation energies were 0.5 eV off for Schottky and Frenkel pairs, nearly all in halides, and a like calculation of neutral oxygen vacancies was 0.8 eV off."}, "notes": ["Charges from +2 to −2 were calculated, in a supercell of 60 atoms whose images lie 9.8 Å apart. There, at one mean-value k-point, away from Γ, VASP relaxed twelve defect structures with PBEsol, and then, with r²SCAN, the best at each charge that the defect held. A relaxation stops, often at its first step in the second functional, once it is predicted to gain under 4 meV more in the first or 8 meV in the second, and that gain is counted. One that runs out of steps may have up to 50 meV left. The size correction (after Kumagai and Oba) uses a static permittivity of 10.2 to 12.5 by axis. Of three sites it is on the one that is lowest at a charge of 0, by 0.04 and 1.92 eV in PBEsol. Its other charges were started only there, and on another site its levels may differ.", "The remaining notes are on the crystal's structure and ground state.", "The gap in r²SCAN is typically 20 to 30% too narrow, by our tests."], "caution": "Some of these results are doubtful; see the notes after them.", "values": {"host_band_gap_eV": 2.36, "stable_charges": [2, 0, -2], "further_charges_may_be_stable": true, "transition_levels": [{"charges": "+2/0", "above_valence_band_eV": 0.79, "below_conduction_band_eV": 1.57}, {"charges": "0/-2", "above_valence_band_eV": 2.17, "below_conduction_band_eV": 0.19}], "formation_energy_with_fermi_level_at_valence_band_top_eV": {"+2": 1.1, "+1": 2.19, "0": 2.67, "-2": 7.01}, "formation_energy_with_fermi_level_in_mid_gap_eV": 2.67, "growth_for_these_energies": {"chemical_potentials_from_elements_at_0_K_eV": {"O": -0.99}, "in_equilibrium_with": ["elemental Hg", "solid SiO₂ from the Materials Project"]}}, "structure": {"cell": {"a": 11.818, "b": 7.634, "c": 6.1, "beta": 111.57}, "sites": [["Hg", "4i", 0.3853, 0, 0.9528], ["Hg", "8j", 0.116, 0.26, 0.5831], ["Si", "4i", 0.1474, 0, 0.1031], ["O", "2a", 0, 0, 0], ["O", "4i", 0.1944, 0, 0.8805], ["O", "8j", 0.1937, 0.1766, 0.262]], "relaxed_in": "r²SCAN", "starting_structure": "a measured one from the Crystallography Open Database"}, "ground_state": {"method": "r²SCAN", "program": "our DFT code", "energy_above_hull_meV_per_atom": 0, "magnetic_order": "none"}, "notes_on_the_results": {"notes": ["Aligned by the mean electrostatic potential, HSE06's valence-band top lies 0.31 eV below r²SCAN's, and its conduction-band bottom 0.22 eV above r²SCAN's, whose gap is 1.83 eV with the supercell's settings. These values leave out spin–orbit coupling, which hardly changes the ground state's gap. Unless it is said below, a deep level stays put while those edges move, so its depth changes by that edge's shift.", "The level (+2/0) takes more than one electron at once (negative U), and there the charge +1 lies 0.31 eV higher. The level (0/−2) is where those two charges cross, but the charge −1 may be stable between them, since its hole might trap itself in so polar a crystal, and no distortion that would trap it was calculated. The charge of 0 may not be stable at all, since the state at a charge of −1 may lie lower.", "At a charge of 0, its nearest Si (at first 1.65 Å away) moves about 0.1 Å outwards. At a charge of +2, one Hg atom nearby moves 1.1 Å away from the site, and then has 1 O at 2.17 Å and 1 Hg at 2.53 Å, while one other Hg atom moves 0.7 Å. At a charge of −2, its nearest Si (at first 1.65 Å away) moves about 0.05 Å inwards.", "By these energies the crystal can't form from O₂ at 1000 K and 1 bar (−1.10 eV for O), so the growth that needs the least of that gas is taken, whether or not it is the best.", "At a charge of +2 the defect can capture an electron from the conduction-band bottom, which frees 1.26 eV. Its luminescence isn't settled, since with the atoms held the charge of +1 didn't stay on the defect, so these numbers are only for information. The atoms then move, by 22.7 amu^½ Å in mass-weighted distance, and give 0.83 eV to phonons, so the emission peaks at 0.43 eV. Of that relaxation, 0.14 eV is the correction for the cell's size, mostly for the ions' polarisation beyond it. The motion and its forces are only those within the cell. By the forces that set off that motion, the phonons' mean energy is 12 meV, and so the Huang–Rhys factor is 71. That makes the band 0.23 eV wide at half its height in the cold, and 0.49 eV at 300 K. The two states' parabolas cross 0.06 eV up, which is the classical barrier to capture without light. Any error in HSE06's gap passes into these energies. This capture is at the level (+2/+1), 1.10 eV above the valence-band top and 1.26 eV below the conduction-band bottom. That isn't among the levels above, since the state at a charge of +1 misses being stable by 0.31 eV where it comes nearest. In that state, with one unpaired electron and 57% of the atoms' spin on two Hg and two O, its nearest Si (at first 1.65 Å away) moves about 0.2 Å outwards.", "These further numbers aren't settled. With a calculated band mass of 0.8 free-electron masses, a hydrogen-like model would bind the hole at a charge of −1 by roughly 0.35 eV, though it doesn't hold for so tight an orbit.", "The level (0/−2) lies inside r²SCAN's own conduction band, and would leave the gap if it moved with that edge to HSE06's. Only the nearest neighbours are listed, so longer bonds may be left out."]}, "run_times": {"this_property": ["Our DFT code, r²SCAN single point, 2 runs (15 atoms): 9 s (36 k-points) and 12 s (150 k-points) on 4 vCPUs.", "Our DFT code, HSE06 single point with band energies (15 atoms, 36 k-points, bands at 4 k-points): 2.0 min on 16 vCPUs (Intel Xeon).", "Our DFT code, r²SCAN single point with band energies (15 atoms, 75 k-points, bands at 4 k-points): 19 s on 4 vCPUs (Intel Xeon).", "Our DFT code, r²SCAN DFPT Γ-point phonons, permittivity and Born charges with their ground state (15 atoms, 60 k-points, further k-points of its own for the field's response): 45 s on 16 vCPUs (AMD EPYC).", "pydefect, finite-size charge corrections, 13 runs: 2 to 4 s each on 4 vCPUs, summing to 30 s.", "Its runs, timed or not, include those on the perfect crystal, and any on an element, but not those behind its hull of competing phases."]}}